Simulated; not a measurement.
{"formula": "HgCrSbCl6", "space_group": "P312", "property": "magnetic ordering temperature, exchange couplings and magnons", "method": {"name": "r²SCAN+U+rVV10 (U = 1 eV on Cr) fit to collinear orders' energies, with a classical Monte Carlo", "program": "The DFT code and UppASD 6.0.2", "known_error": "On oxides and fluorides with a U it was mostly too low, and came within a quarter of the measured ordering temperature for 7 of 9 in our first test but only 1 of 11 in a second, where it gave 0.1 to 2 times the measured one, and it was far too high for a ferromagnetic iodide."}, "notes": ["These values belong to the calculated collinear order, which may well not be the real one, and another order would have others.", "The couplings are from the energies of collinear orders, with the relaxed crystal held. 10 runs were made, in cells of up to 36 atoms. The k-meshes have 12 to 32 points.", "The model leaves out anisotropy, which can hold a collinear order against a small gain.", "The Curie–Weiss temperature is much rougher than an ordering temperature, and can have the wrong sign where couplings compete.", "A coupling's neighbours are the number of such pairs that an atom of its first site has, on average.", "With the same couplings, quantum spins S would have mean-field and Curie–Weiss temperatures (S + 1)/S times as large as these classical ones.", "With a U the couplings and magnons may still be too strong. Classical spins order too low, which can hide that in the temperature.", "The values leave out spin–orbit coupling.", "The remaining notes are on the crystal's structure and ground state.", "In our tests on five chlorides and bromides, the gap in r²SCAN with a U was up to 1.5 eV too narrow.", "r²SCAN+U+rVV10 can choose the wrong magnetic order, or give one to a crystal that really has none."], "caution": "Some of these results are doubtful; see the notes after them.", "structure": {"cell": {"a": 6.434, "c": 8.247}, "sites": [["Hg", "1a", 0, 0, 0], ["Cr", "1d", "1/3", "2/3", 0.5], ["Sb", "1f", "2/3", "1/3", 0.5], ["Cl", "6l", 0.0354, 0.3715, 0.6698]], "relaxed_in": "r²SCAN+U+rVV10 (U = 1 eV on Cr)", "starting_structure": "a calculated one from the Alexandria database"}, "values": {"neel_temperature_K": null, "mean_field_temperature_K": null, "curie_weiss_temperature_K": -14, "model_keeps_the_order": false, "magnon_bandwidth_meV": null, "mean_spins_with_what_they_induce_μB": {"Cr": 3.0}, "chief_couplings": [{"pair": "Cr–Cr", "distance_Å": 6.43, "neighbours": 6, "spins": "67% opposed", "J_meV": -0.59}, {"pair": "Cr–Cr", "distance_Å": 8.25, "neighbours": 2, "spins": "opposed", "J_meV": -0.05}]}, "ground_state": {"method": "r²SCAN+U+rVV10", "program": "dft", "energy_above_hull_meV_per_atom": 133, "magnetic_order": "antiferromagnetic"}, "notes_on_the_results": {"notes": ["They are fitted to E = −Σ J e·e over pairs of unit vectors, so a positive J favours parallel spins. There are 2 couplings, out to 8.2 Å, which take in those of longer bonds. The fit misses the energies by 0.02 meV per spin, where those energies span 2.5 meV per spin.", "All of one atom's couplings add up to: Cr +1.27 meV. In such a sum each counts as positive where it favours this order. In the model, parallel spins lie 2.4 meV per spin above this order, with the structure held.", "Cooled in UppASD, the model ends in a spiral or canted state, 0.29 meV per spin below this order. That gain is 31.7% of the cooled state's energy. In that state the Cr–Cr pairs at 6.43 Å that are parallel in this order have a mean cosine of −0.50, and the Cr–Cr pairs at 6.43 Å that are opposed in this order have a mean cosine of −0.50.", "In a classical Monte Carlo (UppASD) the cooled state orders at 3.0 K, against 7.2 K in mean field. Since that state isn't the collinear order that was calculated, neither of its temperatures is given as a value.", "The remaining notes are on the crystal's structure and ground state.", "The crystal's strongest bonds, judged by their lengths, formed layers before its relaxation, and now form a three-dimensional network."]}, "run_times": {"this_property": ["r²SCAN+U+rVV10 single point, 10 runs (spin-polarised): from 11 s (18 atoms, 32 k-points) to 34 s (36 atoms, 12 k-points) on 16 vCPUs (Intel Xeon), summing to 3.4 min.", "UppASD, classical Heisenberg Monte Carlo temperature scan with the model's ground state (2 spins and 8 couplings per cell, supercells of some thousands of spins): 26 s on 16 vCPUs (AMD EPYC).", "Together these used 61 vCPU-minutes."]}}